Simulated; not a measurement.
{"formula": "C5H7O2Tl", "space_group": "Iba2", "property": "refractive index and optical absorption", "method": {"name": "r²SCAN+rVV10 by independent particles, moved to HSE06's gap, without excitons, local fields, phonons or spin–orbit coupling", "program": "dft", "known_error": "In our tests on 54 crystals with direct gaps over 1.2 eV, it missed the refractive index measured below the gap by 3% on average, while Abbe numbers were about a quarter too high, and absorption near the edge was often only half the measured."}, "notes": ["Local fields would lower the index and the absorption most for light polarised perpendicular to its chains. If p, d or f levels of Tl form a band edge, spin–orbit coupling mixes them, which can brighten a weak or forbidden transition, though not one that parity forbids.", "The onsets share the error of HSE06's gap. In our tests on 150 semiconductors to which it gave 1 to 4 eV, HSE06 missed the measured gap by 0.3 eV on average, and was up to about 1 eV too narrow in ionic ones.", "Coordinates of k are in the reciprocal axes of the conventional cell.", "The remaining notes are on the crystal's structure and ground state.", "The gap in r²SCAN+rVV10 is typically 20 to 30% too narrow, by our tests."], "values": {"refractive_index_at_long_wavelengths": 1.85, "electronic_permittivity": 3.41, "refractive_index_at_589_nm": 1.9, "refractive_index_at_589_nm_by_polarisation": {"along a": 1.89, "along b": 1.86, "along c": 1.95}, "birefringence_at_long_wavelengths": 0.054, "birefringence_at_589_nm": 0.091, "abbe_number": 19, "onset_of_direct_absorption_at_1_per_μm_eV": 4.15, "onset_above_band_gap_eV": 0.23, "onset_of_direct_absorption_at_10_per_μm_eV": 4.2, "direct_absorption_at_589_nm_per_μm": 0, "efficiency_of_an_ideal_solar_cell_0.5_μm_thick_by_direct_absorption_percent": 0.0}, "structure": {"cell": {"a": 10.941, "b": 20.308, "c": 5.34}, "sites": [["Tl", "8c", 0.1159, 0.2393, 0], ["H", "8c", 0.0086, 0.4276, 0.4585], ["H", "8c", 0.0136, 0.1075, 0.6442], ["H", "8c", 0.0859, 0.0334, 0.5462], ["H", "8c", 0.1126, 0.3941, 0.2443], ["H", "8c", 0.1496, 0.4684, 0.4063], ["H", "8c", 0.1347, 0.0754, 0.822], ["H", "8c", 0.2238, 0.0439, 0.2373], ["C", "8c", 0.1009, 0.0816, 0.6306], ["C", "8c", 0.1059, 0.4203, 0.4219], ["C", "8c", 0.1595, 0.3777, 0.625], ["C", "8c", 0.1912, 0.123, 0.4869], ["C", "8c", 0.2504, 0.4058, 0.7798], ["O", "8c", 0.1188, 0.3198, 0.6413], ["O", "8c", 0.2088, 0.1809, 0.5683]], "relaxed_in": "r²SCAN+rVV10", "starting_structure": "a measured one from the Crystallography Open Database"}, "ground_state": {"method": "r²SCAN+rVV10", "program": "dft", "energy_above_hull_meV_per_atom": 131, "magnetic_order": "none"}, "notes_on_the_results": {"notes": ["Every transition is moved up by 0.88 eV, which makes the least direct gap 4.01 eV, as in HSE06. The band gap in HSE06 is 3.92 eV, and without phonons nothing is absorbed between the two.", "The transition across r²SCAN+rVV10's least direct gap, at the zone-boundary point k = (0, 1, 0), is forbidden or nearly so: its Kane energy 2|p|²/m is under 0.01 eV. The first transition at that point whose mean Kane energy is 1 eV or more lies 0.24 eV higher.", "The polarisations' onsets lie close together: their spread, from where one reaches 1 per μm to where all do, is 0.01 eV.", "Up to 11 eV, the mean ε₂, smoothed, has peaks of 4.1 at 4.4 eV, 2.4 at 6.0 eV, 3.9 at 7.4 eV and 2.6 at 8.7 eV.", "The remaining notes are on the crystal's structure and ground state.", "Its volume ends 6% smaller than in the measured structure from which it began. The calculation leaves out thermal and zero-point expansion."]}, "run_times": {"this_property": ["HSE06 single point with band energies (60 atoms, 15 k-points, bands at 6 k-points): 2.1 min on 16 vCPUs (AMD EPYC).", "r²SCAN+rVV10 single point with independent-particle optics, 2 runs (60 atoms, 40 k-points): 48 s (1 k-point for the optics, 84 empty bands) and 4.6 min (144 empty bands) on 16 vCPUs (AMD EPYC).", "Together these used 2.0 vCPU-hours."]}}